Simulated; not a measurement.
{"series": "Ions by the loss of X from Ge(OMe)2X, in the gas", "what_changes": "the ligand X", "about": "These values are gathered from the members' own records, and the series may have further members that aren't given here. A pair of members is compared in the methods that have both. The methods disagree on it if two put it in opposite orders, each by more than any stated margin, and it's otherwise too close to tell if one is within that margin. Signs are counted likewise. A percentage is null where the mean size is within the margin. Agreement between methods doesn't show that they're right.", "quantities": [{"quantity": "the threshold at 0 K of dissociative attachment, with the electron on what is lost, in eV", "methods_and_checks": ["A threshold is the least energy that an electron has to bring for the parts at rest, with no barrier or resonance calculated, and a negative one means that the step gives out energy. Single points in PySCF, in a triple-zeta basis with diffuse functions (quadruple zeta for CCSD(T)), on ωB97X-D3(BJ) structures, with a shared spin–orbit shift and, unless the value is vertical, zero-point energy. A member may never have been made. Each ion has the lowest form that any start reached. Other isomers weren't searched for, and may lie lower. Thresholds of attachment aren't checked against measurements."], "members": [{"member": "e⁻ + GeH(OMe)2 → Ge(OMe)2 + H⁻ (X = H)", "ωB97M-V": 0.26, "PBE0-D3(BJ)": 0.52, "r²SCAN-D4": 0.53, "B2GP-PLYP-D3(BJ)": 0.51, "CCSD(T)": 0.34}, {"member": "e⁻ + GeMe(OMe)2 → Ge(OMe)2 + CH3⁻ (X = Me)", "ωB97M-V": 0.87, "PBE0-D3(BJ)": 1.12, "r²SCAN-D4": 1.09, "B2GP-PLYP-D3(BJ)": 0.97, "CCSD(T)": 0.9}, {"member": "e⁻ + Ge(OMe)3 → Ge(OMe)2 + OCH3⁻ (X = OMe, methoxo)", "ωB97M-V": -0.08, "PBE0-D3(BJ)": 0.06, "r²SCAN-D4": 0.12, "B2GP-PLYP-D3(BJ)": 0.02, "CCSD(T)": 0.01}], "agreement": {"margin": 0.05, "all methods": {"on_each_member's_sign": {"agree": 2, "disagree": 1}, "on_each_pair's_order": {"agree": 3, "disagree": 0}}, "PBE0-D3(BJ) against ωB97M-V": {"on_each_member's_sign": {"agree": 2, "disagree": 1}, "on_each_pair's_order": {"agree": 3, "disagree": 0}, "mean_difference": 0.217, "mean_absolute_difference_as_percent_of_the_mean_size": 53.7, "mean_absolute_difference_in_changes_between_members_as_percent_of_their_mean_size": 12.6}, "r²SCAN-D4 against ωB97M-V": {"on_each_member's_sign": {"agree": 2, "disagree": 1}, "on_each_pair's_order": {"agree": 3, "disagree": 0}, "mean_difference": 0.23, "mean_absolute_difference_as_percent_of_the_mean_size": 57.0, "mean_absolute_difference_in_changes_between_members_as_percent_of_their_mean_size": 7.4}, "B2GP-PLYP-D3(BJ) against ωB97M-V": {"on_each_member's_sign": {"agree": 2, "disagree": 0, "too_close_to_tell": 1}, "on_each_pair's_order": {"agree": 3, "disagree": 0}, "mean_difference": 0.15, "mean_absolute_difference_as_percent_of_the_mean_size": 37.2, "mean_absolute_difference_in_changes_between_members_as_percent_of_their_mean_size": 15.8}, "CCSD(T) against ωB97M-V": {"on_each_member's_sign": {"agree": 2, "disagree": 0, "too_close_to_tell": 1}, "on_each_pair's_order": {"agree": 3, "disagree": 0}, "mean_difference": 0.0667, "mean_absolute_difference_as_percent_of_the_mean_size": 16.5, "mean_absolute_difference_in_changes_between_members_as_percent_of_their_mean_size": 6.3}}}, {"quantity": "the threshold at 0 K of dissociative ionisation, in eV", "methods_and_checks": ["A threshold is the least energy that an electron has to bring for the parts at rest, with no barrier or resonance calculated, and a negative one means that the step gives out energy. Single points in PySCF, in a triple-zeta basis with diffuse functions (quadruple zeta for CCSD(T)), on ωB97X-D3(BJ) structures, with a shared spin–orbit shift and, unless the value is vertical, zero-point energy. A member may never have been made. Each ion has the lowest form that any start reached. Other isomers weren't searched for, and may lie lower. The check that follows covers only the members that are marked as within it. On 16 measured thresholds of dissociative ionisation (of halomethanes, three hydrides and three carbonyls), ωB97M-V is off by a mean of 0.25 eV (2.1%), which passes the limit of 3% that was set beforehand, as do its trends."], "members": [{"member": "e⁻ + GeH(OMe)2 → Ge(OMe)2⁺ (rearranged) + H + 2 e⁻ (X = H)", "note": "Ge(OMe)2⁺ has 1 stretched or broken C–H bond (2.29 Å) and 1 new O–H contact at a bonding distance (0.98 Å). So this value isn't comparable with an intact ion's.", "ωB97M-V": 9.89, "PBE0-D3(BJ)": 9.91, "r²SCAN-D4": 10.03, "B2GP-PLYP-D3(BJ)": 9.92, "CCSD(T)": 10.08}, {"member": "e⁻ + GeMe(OMe)2 → Ge(OMe)2⁺ (rearranged) + CH3 + 2 e⁻ (X = Me)", "note": "Ge(OMe)2⁺ has 1 stretched or broken C–H bond (2.29 Å) and 1 new O–H contact at a bonding distance (0.98 Å). So this value isn't comparable with an intact ion's.", "ωB97M-V": 9.8, "PBE0-D3(BJ)": 9.85, "r²SCAN-D4": 9.78, "B2GP-PLYP-D3(BJ)": 9.83, "CCSD(T)": 9.97}, {"member": "e⁻ + Ge(OMe)3 → Ge(OMe)2⁺ (rearranged) + OCH3 + 2 e⁻ (X = OMe, methoxo)", "note": "Ge(OMe)2⁺ has 1 stretched or broken C–H bond (2.29 Å) and 1 new O–H contact at a bonding distance (0.98 Å). So this value isn't comparable with an intact ion's.", "ωB97M-V": 10.26, "PBE0-D3(BJ)": 10.23, "r²SCAN-D4": 10.33, "B2GP-PLYP-D3(BJ)": 10.43, "CCSD(T)": 10.56}], "agreement": {"margin": 0.05, "all methods": {"on_each_member's_sign": {"agree": 3, "disagree": 0}, "on_each_pair's_order": {"agree": 3, "disagree": 0}}, "PBE0-D3(BJ) against ωB97M-V": {"on_each_member's_sign": {"agree": 3, "disagree": 0}, "on_each_pair's_order": {"agree": 3, "disagree": 0}, "mean_difference": 0.0133, "mean_absolute_difference_as_percent_of_the_mean_size": 0.3, "mean_absolute_difference_in_changes_between_members_as_percent_of_their_mean_size": 17.4}, "r²SCAN-D4 against ωB97M-V": {"on_each_member's_sign": {"agree": 3, "disagree": 0}, "on_each_pair's_order": {"agree": 3, "disagree": 0}, "mean_difference": 0.0633, "mean_absolute_difference_as_percent_of_the_mean_size": 0.8, "mean_absolute_difference_in_changes_between_members_as_percent_of_their_mean_size": 34.8}, "B2GP-PLYP-D3(BJ) against ωB97M-V": {"on_each_member's_sign": {"agree": 3, "disagree": 0}, "on_each_pair's_order": {"agree": 3, "disagree": 0}, "mean_difference": 0.0767, "mean_absolute_difference_as_percent_of_the_mean_size": 0.8, "mean_absolute_difference_in_changes_between_members_as_percent_of_their_mean_size": 30.4}, "CCSD(T) against ωB97M-V": {"on_each_member's_sign": {"agree": 3, "disagree": 0}, "on_each_pair's_order": {"agree": 3, "disagree": 0}, "mean_difference": 0.22, "mean_absolute_difference_as_percent_of_the_mean_size": 2.2, "mean_absolute_difference_in_changes_between_members_as_percent_of_their_mean_size": 28.3}}}, {"quantity": "the threshold at 0 K of dissociative attachment, with the electron on what remains, in eV", "methods_and_checks": ["A threshold is the least energy that an electron has to bring for the parts at rest, with no barrier or resonance calculated, and a negative one means that the step gives out energy. Single points in PySCF, in a triple-zeta basis with diffuse functions (quadruple zeta for CCSD(T)), on ωB97X-D3(BJ) structures, with a shared spin–orbit shift and, unless the value is vertical, zero-point energy. A member may never have been made. Each ion has the lowest form that any start reached. Other isomers weren't searched for, and may lie lower. Thresholds of attachment aren't checked against measurements."], "members": [{"member": "e⁻ + GeH(OMe)2 → Ge(OMe)2⁻ + H (X = H)", "ωB97M-V": 0.82, "PBE0-D3(BJ)": 0.8, "r²SCAN-D4": 0.86, "B2GP-PLYP-D3(BJ)": 0.85, "CCSD(T)": 0.86}, {"member": "e⁻ + GeMe(OMe)2 → Ge(OMe)2⁻ + CH3 (X = Me)", "ωB97M-V": 0.72, "PBE0-D3(BJ)": 0.74, "r²SCAN-D4": 0.61, "B2GP-PLYP-D3(BJ)": 0.75, "CCSD(T)": 0.75}, {"member": "e⁻ + Ge(OMe)3 → Ge(OMe)2⁻ + OCH3 (X = OMe, methoxo)", "ωB97M-V": 1.19, "PBE0-D3(BJ)": 1.13, "r²SCAN-D4": 1.16, "B2GP-PLYP-D3(BJ)": 1.35, "CCSD(T)": 1.34}], "agreement": {"margin": 0.05, "all methods": {"on_each_member's_sign": {"agree": 3, "disagree": 0}, "on_each_pair's_order": {"agree": 3, "disagree": 0}}, "PBE0-D3(BJ) against ωB97M-V": {"on_each_member's_sign": {"agree": 3, "disagree": 0}, "on_each_pair's_order": {"agree": 3, "disagree": 0}, "mean_difference": -0.02, "mean_absolute_difference_as_percent_of_the_mean_size": 3.7, "mean_absolute_difference_in_changes_between_members_as_percent_of_their_mean_size": 17.0}, "r²SCAN-D4 against ωB97M-V": {"on_each_member's_sign": {"agree": 3, "disagree": 0}, "on_each_pair's_order": {"agree": 3, "disagree": 0}, "mean_difference": -0.0333, "mean_absolute_difference_as_percent_of_the_mean_size": 6.6, "mean_absolute_difference_in_changes_between_members_as_percent_of_their_mean_size": 31.9}, "B2GP-PLYP-D3(BJ) against ωB97M-V": {"on_each_member's_sign": {"agree": 3, "disagree": 0}, "on_each_pair's_order": {"agree": 3, "disagree": 0}, "mean_difference": 0.0733, "mean_absolute_difference_as_percent_of_the_mean_size": 8.1, "mean_absolute_difference_in_changes_between_members_as_percent_of_their_mean_size": 27.7}, "CCSD(T) against ωB97M-V": {"on_each_member's_sign": {"agree": 3, "disagree": 0}, "on_each_pair's_order": {"agree": 3, "disagree": 0}, "mean_difference": 0.0733, "mean_absolute_difference_as_percent_of_the_mean_size": 8.1, "mean_absolute_difference_in_changes_between_members_as_percent_of_their_mean_size": 25.5}}}]}